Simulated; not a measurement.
{"material": "amorphous Sn₆₆Zn₁₅Ga₁₂Ge₇ oxide", "family": "amorphous oxide semiconductors", "design": {"base": "Sn", "second": "Zn", "second_percent": 15, "third": "Ga", "third_percent": 12, "fourth": "Ge", "fourth_percent": 7}, "nominal_atomic_percent": {"Ga": 4.3, "Ge": 2.51, "O": 64.16, "Sn": 23.66, "Zn": 5.38}, "method": "One cell of this glass, which learned potentials quenched from the melt and DFT then relaxed. One cell's values scatter about the glass's. Springs kept the hot anions from pairing. So fast a quench leaves more disorder than a real glass has, and the composition may really crystallise or unmix. VASP then calculated the cells in r²SCAN+rVV10 at one k-point, without spin. A cell counts as relaxed if no force is over 0.15 eV/Å. A learned potential proposes how the ions follow a strain or a field, and directions in which it slides are pinned. That can leave one cell's modulus a fifth too high. The moduli are Voigt's averages, an upper bound. Neighbours are counted within 1.32 times the cation's usual distance to its three nearest anions, and their means are over the cations. The mean bond length averages each kind of bond's median. The formation energy is from the elements' crystals and molecules, whose runs had their own cutoff and k-meshes, with no correction. The electrons' responses are plain r²SCAN's. ε∞ is from our DFT code, by perturbation theory on a 3×3×3 mesh, with the cells as VASP had relaxed them. The ions' part of κ is VASP's, with Born charges from a finite field at one k-point. The spectrum is VASP's, of independent electrons on a 3×3×3 mesh, with the empty bands raised by HSE06's shift. Tauc's line is fitted where α is 30,000 to 200,000 per cm, and no gap is given where it ends well below the cells' lowest transitions. The index is at 633 nm, from our DFT code's ε∞, with that spectrum's dispersion.", "check_against_measurements": {"summary": "Against measurements on dense films and bulk glasses of oxides and oxynitrides, this method's mean error, and its root-mean-square error in a change, were: density 1% low and 5% (45 cases); Young's modulus 18% low and 21% (29 cases); index 1% high and 3% (34 cases); dielectric constant κ 3% low and 37% (76 cases); Tauc gap 13% low and 23% (31 cases, and 1 with no value). Over amorphous materials of all sorts, they were 1% high and 2% for 50 bond lengths, and 1% high and 13% for 53 coordination numbers. No formation energy or thermal conductivity was compared. Those cases had ε∞ from VASP's finite field at one k-point, so the index and κ with our DFT code's ε∞ haven't been compared with measurements.", "properties": {"density": {"bar": "met", "least_change_taken_as_resolved": "12%"}, "Young's modulus": {"bar": "missed, with an error in a change of 21% (23% among films), against a bar of 11% and 64% for predicting no change", "least_change_taken_as_resolved": "26%"}, "refractive index": {"bar": "missed, with an error in a change of 4.1% among films, against a bar of 3.5% and 19% for predicting no change", "least_change_taken_as_resolved": "7%"}, "dielectric constant κ": {"bar": "missed, with an error in a change of 37% (45% among films), against a bar of 15% and 90% for predicting no change", "least_change_taken_as_resolved": "57%"}, "mean bond length": {"bar": "missed, with an error in a change of 2.7% among films, against a bar of 2% and 22% for predicting no change", "least_change_taken_as_resolved": "4%"}, "mean coordination number": {"bar": "missed, with an error in a change of 13% (15% among films), against a bar of 10% and 69% for predicting no change", "least_change_taken_as_resolved": "17%"}}}, "atoms_in_the_cell": {"Ga": 4, "Ge": 2, "O": 64, "Sn": 24, "Zn": 6}, "density_g_per_cm3": 6.256, "mean_coordination": 5.472, "mean_bond_length_angstrom": 2.03, "formation_energy_ev_per_atom": -1.744, "static_dielectric_constant": 13.631, "refractive_index": 2.103, "electronic_dielectric_constant": 4.207, "hse06_gap_between_levels_at_gamma_ev": 2.332, "failures": ["It gave no elastic constants. They came out unstable, which this method's noise can cause."], "structure_from_the_learned_potential": {"cubic_cell_side_angstrom": 10.778, "positions_angstrom": {"Ga": [[6.067, 7.047, 9.862], [6.793, 2.151, 7.355], [0.71, 4.344, 4.994], [4.237, 6.481, 3.454]], "Ge": [[3.96, 2.049, 10.704], [2.984, 3.414, 3.632]], "O": [[5.745, 8.859, 10.314], [2.523, 8.928, 0.488], [9.131, 7.119, 5.767], [1.159, 9.595, 8.855], [0.948, 8.815, 5.655], [4.314, 5.234, 6.436], [2.006, 5.888, 10.451], [5.597, 5.244, 10.434], [8.431, 10.124, 0.025], [9.475, 9.787, 4.879], [5.137, 2.903, 0.892], [7.068, 3.489, 4.238], [8.773, 6.182, 3.171], [9.871, 3.637, 4.096], [5.057, 7.302, 1.891], [9.57, 0.59, 8.22], [6.865, 10.409, 8.157], [8.282, 4.579, 9.757], [9.53, 8.826, 7.767], [5.474, 7.848, 6.964], [2.548, 3.325, 0.502], [4.226, 3.034, 9.192], [10.345, 5.447, 0.91], [2.483, 1.056, 10.203], [4.954, 10.218, 2.502], [10.456, 8.01, 10.411], [10.176, 1.285, 5.644], [2.591, 4.525, 8.121], [2.227, 9.56, 3.322], [1.735, 1.725, 7.624], [3.52, 9.212, 7.499], [4.246, 6.794, 9.049], [2.455, 3.346, 5.352], [0.011, 0.095, 2.65], [3.519, 7.455, 4.992], [7.587, 7.133, 8.769], [7.232, 9.113, 5.925], [5.202, 10.533, 4.997], [8.116, 0.893, 3.3], [6.747, 2.15, 9.157], [2.564, 6.675, 2.628], [0.116, 8.066, 2.913], [7.547, 8.561, 3.007], [1.477, 4.212, 3.143], [4.26, 0.9, 7.572], [7.38, 0.981, 5.981], [0.805, 6.201, 5.245], [0.127, 4.033, 6.714], [0.012, 3.157, 9.291], [2.237, 0.582, 5.253], [7.56, 7.05, 0.471], [7.477, 4.538, 1.689], [4.818, 0.395, 10.646], [10.734, 0.455, 0.144], [10.164, 2.669, 1.445], [7.187, 5.336, 6.617], [5.386, 2.933, 6.433], [3.351, 1.876, 2.92], [10.037, 6.056, 8.33], [8.526, 2.937, 6.988], [1.75, 7.059, 7.85], [6.045, 6.332, 4.117], [7.601, 1.69, 0.641], [4.334, 4.541, 3.635]], "Sn": [[10.532, 2.241, 7.475], [0.881, 2.28, 0.047], [6.969, 6.624, 2.309], [9.161, 6.416, 10.22], [2.599, 0.039, 8.338], [7.362, 7.287, 6.796], [0.046, 7.42, 6.88], [5.83, 4.612, 5.266], [3.668, 4.965, 9.804], [9.202, 8.007, 3.934], [6.746, 0.263, 10.097], [8.629, 10.332, 6.689], [10.061, 9.813, 9.554], [1.712, 7.669, 4.126], [5.331, 9.906, 6.878], [9.375, 4.407, 2.305], [3.647, 7.024, 7.069], [0.539, 10.619, 4.596], [3.463, 2.973, 7.17], [4.425, 9.108, 0.965], [8.479, 2.282, 4.807], [6.819, 3.562, 0.006], [3.617, 0.141, 3.879], [9.18, 0.822, 1.559]], "Zn": [[8.582, 4.678, 7.819], [1.065, 9.494, 1.663], [1.742, 7.769, 9.819], [0.809, 4.89, 8.543], [6.695, 10.213, 3.671], [1.49, 5.531, 1.498]]}}, "structure_relaxed_by_dft": {"cubic_cell_side_angstrom": 10.757, "positions_angstrom": {"Ga": [[6.056, 7.041, 9.83], [6.768, 2.154, 7.34], [0.714, 4.332, 4.994], [4.234, 6.473, 3.441]], "Ge": [[3.944, 2.054, 10.718], [2.979, 3.403, 3.599]], "O": [[5.745, 8.863, 10.288], [2.516, 8.912, 0.463], [9.109, 7.102, 5.751], [1.144, 9.582, 8.825], [0.943, 8.806, 5.64], [4.321, 5.245, 6.41], [1.99, 5.847, 10.405], [5.593, 5.232, 10.405], [8.406, 10.079, 0.029], [9.454, 9.78, 4.887], [5.132, 2.907, 0.922], [7.065, 3.479, 4.223], [8.76, 6.181, 3.169], [9.851, 3.638, 4.106], [5.043, 7.292, 1.866], [9.547, 0.588, 8.209], [6.855, 10.364, 8.138], [8.275, 4.558, 9.746], [9.511, 8.8, 7.756], [5.46, 7.837, 6.966], [2.532, 3.315, 0.544], [4.21, 3.023, 9.189], [10.325, 5.436, 0.914], [2.461, 1.056, 10.199], [4.966, 10.198, 2.49], [10.446, 7.994, 10.409], [10.186, 1.304, 5.633], [2.605, 4.524, 8.08], [2.242, 9.531, 3.288], [1.736, 1.708, 7.607], [3.493, 9.2, 7.471], [4.225, 6.806, 9.041], [2.462, 3.338, 5.329], [0.013, 0.104, 2.654], [3.518, 7.457, 4.973], [7.575, 7.116, 8.737], [7.21, 9.086, 5.886], [5.184, 10.537, 4.993], [8.101, 0.894, 3.305], [6.729, 2.133, 9.144], [2.555, 6.649, 2.615], [0.112, 8.062, 2.9], [7.542, 8.565, 2.978], [1.463, 4.198, 3.129], [4.275, 0.895, 7.585], [7.362, 0.97, 5.97], [0.804, 6.197, 5.228], [0.137, 4.033, 6.723], [0.03, 3.149, 9.286], [2.251, 0.581, 5.237], [7.553, 7.051, 0.463], [7.457, 4.539, 1.69], [4.792, 0.395, 10.626], [10.7, 0.452, 0.149], [10.123, 2.665, 1.459], [7.172, 5.308, 6.603], [5.356, 2.92, 6.399], [3.317, 1.854, 2.88], [10.024, 6.048, 8.321], [8.51, 2.926, 6.971], [1.744, 7.047, 7.831], [6.049, 6.336, 4.113], [7.577, 1.668, 0.649], [4.338, 4.526, 3.61]], "Sn": [[10.513, 2.238, 7.472], [0.869, 2.276, 0.08], [6.96, 6.629, 2.297], [9.149, 6.397, 10.203], [2.603, 0.037, 8.351], [7.336, 7.26, 6.766], [0.044, 7.4, 6.862], [5.821, 4.601, 5.241], [3.674, 4.961, 9.768], [9.182, 8.006, 3.927], [6.724, 0.243, 10.079], [8.596, 10.298, 6.693], [10.036, 9.787, 9.54], [1.712, 7.661, 4.106], [5.311, 9.889, 6.863], [9.351, 4.407, 2.316], [3.633, 7.015, 7.048], [0.538, 10.611, 4.599], [3.448, 2.944, 7.156], [4.412, 9.099, 0.954], [8.471, 2.276, 4.811], [6.809, 3.547, 0.015], [3.615, 0.133, 3.851], [9.153, 0.812, 1.566]], "Zn": [[8.581, 4.669, 7.807], [1.045, 9.461, 1.64], [1.744, 7.749, 9.788], [0.829, 4.896, 8.561], [6.692, 10.203, 3.687], [1.494, 5.496, 1.485]]}}, "run_times": ["r²SCAN response to a field in our DFT code, 4 runs (98 to 100 atoms): 28 to 42 s each on one H100."]}